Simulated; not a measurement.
{"formula": "Ce3PrPm2N6", "space_group": "C2/m", "property": "orbital make-up of the electronic states", "method": {"name": "r²SCAN, with Löwdin's projections of the states", "program": "our DFT code", "known_error": "In our tests on 61 crystals, our DFT code and VASP agreed within 0.05 eV on a centre and 1 point on a share nine times in ten, but another choice of orbitals often changes a share by 10 to 60% of itself, and typically moves a centre by 0.1 eV, or by 0.3 for an early metal's d and 0.7 for a metal's p."}, "notes": ["Our DFT code projects the states on free atoms' orbitals, made orthogonal by Löwdin's method, and our own script averages over energy, so counts and shares are approximate.", "A shell's centre is the mean energy of the middle 80% of its filled states, over all its element's atoms, and its marks are the means around their 10% and 90% points. Its count includes its share of the bonds, so a formally empty shell has one too.", "What a shell has below the lowest energy that is counted, as in the 2s bands of N, O and F, is left out, so its count can be short.", "Energies are from the Fermi level, and states are counted down to −12 eV. A shell may have gaps between its marks, so its centre is a mean and needn't be a level. Weight in a distant band can pull a mark far out, and the centre too.", "Densities of states are of both spins, and are converged to about 5%, except beside narrow peaks and in dips. Those at the Fermi level are averaged over about 0.1 eV, so beside a steep edge they take in its tail.", "The rest of the states lies in shells that aren't named, such as most elements' outer s, or in no orbital, as between the atoms. Most metals' empty p shells aren't projected on, so their neighbours' counts and shares take in part of that weight.", "The d shells of Ce, Pr and Pm are wide enough to take in part of the neighbours' states, so their weight in the filled states and at the Fermi level can be too high.", "These states are calculated without spin–orbit coupling, which would split Ce 4f.", "The remaining notes are on the crystal's structure and ground state.", "Pr and Pm are calculated as trivalent, with their 4f electrons held in the core, so those moments and levels are left out. Their PAW files are pslibrary's, regenerated with an added f projector that was set by agreement with VASP.", "r²SCAN leaves the 4f electron of trivalent Ce at the Fermi level, which can make an insulator a metal. A partly filled 4f shell has several states in r²SCAN, and a calculation can end in one that is up to 0.1 eV per atom above the lowest.", "r²SCAN can give a metal moments that are too large, or that the real one lacks, and can choose the wrong order."], "values": {"filled_shells": {"Ce 5d": {"electrons_per_atom": 1.6, "centre_eV": -2.91, "lower_mark_eV": -4.0, "upper_mark_eV": -1.2}, "Ce 4f": {"electrons_per_atom": 1.0, "centre_eV": -1.13, "lower_mark_eV": -3.0, "upper_mark_eV": -0.1}, "Pr 5d": {"electrons_per_atom": 1.6, "centre_eV": -2.62, "lower_mark_eV": -3.9, "upper_mark_eV": -0.5}, "Pm 5d": {"electrons_per_atom": 1.5, "centre_eV": -2.67, "lower_mark_eV": -3.9, "upper_mark_eV": -0.7}, "N 2p": {"electrons_per_atom": 4.0, "centre_eV": -2.77, "lower_mark_eV": -3.8, "upper_mark_eV": -1.9}}, "states_at_the_fermi_level_per_eV_per_atom": 0.52, "mean_states_per_eV_per_atom_in_ranges_from_the_fermi_level": {"−1.5 to 0 eV": 0.17, "−0.3 to 0 eV": 0.55, "0 to 0.3 eV": 0.58, "0 to 1.5 eV": 2.0}, "shares_at_the_fermi_level_percent": {"Ce 4f": 72, "Pm 5d": 10, "Ce 5d": 8, "Pr 5d": 6, "N 2p": 3, "the rest": 1}, "states_at_the_fermi_level_per_eV_per_atom_of_its_element": {"Ce 5d": 0.17, "Ce 4f": 1.5, "Pr 5d": 0.36, "Pm 5d": 0.31, "N 2p": 0.035}}, "structure": {"cell": {"a": 6.241, "b": 10.809, "c": 6.244, "beta": 109.44}, "sites": [["Ce", "2a", 0, 0, 0], ["Ce", "4g", 0, 0.3329, 0], ["Pr", "2d", 0, 0.5, 0.5], ["Pm", "4h", 0, 0.1666, 0.5], ["N", "4i", 0.2486, 0, 0.7604], ["N", "8j", 0.244, 0.169, 0.239]], "relaxed_in": "r²SCAN", "starting_structure": "a calculated one from the Alexandria database"}, "ground_state": {"method": "r²SCAN", "program": "our DFT code", "energy_above_hull_meV_per_atom": 0, "magnetic_order_without_the_4f_moments_of_Pr_and_Pm": "antiferromagnetic"}, "notes_on_the_results": {"notes": ["Within 1.5 eV of the Fermi level the density of states, per eV and atom and averaged over about 0.1 eV, is highest (4.24) at +1.15 eV. It stays above half of that from +0.73 to +1.33 eV. Unaveraged, it is under 0.002, as in a gap or a very light band, from about −1.42 to −1.07 eV."]}, "run_times": {"this_property": ["Our DFT code, r²SCAN single point with density of states (24 atoms, 147 k-points, 864-point k-mesh for the density of states, spin-polarised): 3.3 min on 16 vCPUs (Intel Xeon)."]}}